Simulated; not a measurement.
{"formula": "Ca2AgAu4Si3", "space_group": "P-4m2", "property": "orbital make-up of the electronic states", "method": {"name": "r²SCAN, with Löwdin's projections of the states", "program": "our DFT code", "known_error": "In our tests on 61 crystals, our DFT code and VASP agreed within 0.05 eV on a centre and 1 point on a share nine times in ten, but another choice of orbitals often changes a share by 10 to 60% of itself, and typically moves a centre by 0.1 eV, or by 0.3 for an early metal's d and 0.7 for a metal's p."}, "notes": ["Our DFT code projects the states on free atoms' orbitals, made orthogonal by Löwdin's method, and our own script averages over energy, so counts and shares are approximate.", "A shell's centre is the mean energy of the middle 80% of its filled states, over all its element's atoms, and its marks are the means around their 10% and 90% points. Its count includes its share of the bonds, so a formally empty shell has one too.", "Energies are from the Fermi level, and states are counted down to −12 eV, or −17 for Si 3p. A shell may have gaps between its marks, so its centre is a mean and needn't be a level. Weight in a distant band can pull a mark far out, and the centre too.", "Densities of states are of both spins, and are converged to about 5%, except beside narrow peaks and in dips. Those at the Fermi level are averaged over about 0.1 eV, so beside a steep edge they take in its tail.", "The rest of the states lies in shells that aren't named, such as most elements' outer s, or in no orbital, as between the atoms. Most metals' empty p shells aren't projected on, so their neighbours' counts and shares take in part of that weight.", "The empty d shell of Ca is projected on for the shares, and not for the counts.", "The d shell of Ca is wide enough to take in part of the neighbours' states, so its weight at the Fermi level can be too high.", "These states are calculated without spin–orbit coupling, which would split Au 5d."], "values": {"filled_shells": {"Ag 4d": {"electrons_per_atom": 9.8, "centre_eV": -4.93, "lower_mark_eV": -6.4, "upper_mark_eV": -3.4}, "Au 5d": {"electrons_per_atom": 9.6, "centre_eV": -5.44, "lower_mark_eV": -6.8, "upper_mark_eV": -3.5}, "Si 3p": {"electrons_per_atom": 3.4, "centre_eV": -3.46, "lower_mark_eV": -6.9, "upper_mark_eV": -0.5}}, "states_at_the_fermi_level_per_eV_per_atom": 0.34, "mean_states_per_eV_per_atom_in_ranges_from_the_fermi_level": {"−1.5 to 0 eV": 0.39, "−0.3 to 0 eV": 0.37, "0 to 0.3 eV": 0.33, "0 to 1.5 eV": 0.32}, "shares_at_the_fermi_level_percent": {"Si 3p": 45, "Ca 3d": 17, "Au 5d": 14, "Ag 4d": 2, "the rest": 22}, "states_at_the_fermi_level_per_eV_per_atom_of_its_element": {"Ca 3d": 0.29, "Ag 4d": 0.062, "Au 5d": 0.12, "Si 3p": 0.51}}, "structure": {"cell": {"a": 4.329, "c": 10.508}, "sites": [["Ca", "2g", 0, 0.5, 0.2535], ["Ag", "1a", 0, 0, 0], ["Au", "1c", 0.5, 0.5, 0.5], ["Au", "1d", 0, 0, 0.5], ["Au", "2g", 0, 0.5, 0.8532], ["Si", "1b", 0.5, 0.5, 0], ["Si", "2g", 0, 0.5, 0.628]], "relaxed_in": "r²SCAN", "starting_structure": "a calculated one from the Alexandria database"}, "ground_state": {"method": "r²SCAN", "program": "our DFT code", "energy_above_hull_meV_per_atom": 59, "magnetic_order": "none"}, "notes_on_the_results": {"notes": ["Within 1.5 eV of the Fermi level the density of states, per eV and atom and averaged over about 0.1 eV, is highest (0.41) at −0.85 eV. Within 1.5 eV of the Fermi level it is lowest (0.26) at +1.20 eV."]}, "run_times": {"this_property": ["Our DFT code, r²SCAN single point with density of states, 2 runs (10 atoms, 256 k-points, 1,575-point k-mesh for the density of states): 29 to 30 s each on 16 vCPUs (AMD EPYC).", "Of these, the runs added for the analysis of the shells (methods run: r²SCAN) used 8.0 vCPU-minutes.", "Of these, the runs added for the analysis of the Fermi level (methods run: r²SCAN) used 7.7 vCPU-minutes.", "A calculation may also rest on runs that weren't added for it."]}}